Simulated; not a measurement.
{"material": "HfO2 with B on 12.5% of the cation sites and compensating vacancies on 3.12% of the O sites, stress-free", "series": ["HfO2 with 4 X on cation sites and 2 anion vacancies, in a cell of 32 formula units, stress-free: the element X changes", "Fluorite oxides with 4 B on cation sites and 2 anion vacancies, in a cell of 32 formula units, stress-free: the host changes", "HfO2 with 2n B on cation sites and n anion vacancies, in a cell of 32 formula units, stress-free: the number n changes"], "method": "Plane-wave PAW DFT in our DFT code, with static nuclei, in a neutral periodic cell of 32 formula units, Hf28B4O62. Structures were searched with the learned potential PET-MAD, which also proposed the steps, and relaxed on r²SCAN+rVV10's forces at the k-point (¼, ¼, ¼). Values in r²SCAN, PBEsol and LDA are each relaxed again in that functional, on its own lattice, and HSE06's are single points on the r²SCAN+rVV10 structures. Energies, gaps and charges are taken on four k-points that include Γ, after a search for lower electronic states, which also tries spin in the main method, and in the others if the gap is narrow. A gap is between the last filled and the first empty level there, a defect's included. The smooth cutoff is centred at 570 eV, or 510 eV in HSE06. The cell's edges are free and its angles held. The polar phase's long axis is a, its polar and spacer layers alternate along b, and its polar axis is c. Space groups are those of the pure oxides. The starting state was tested for a plateau by relaxing its atoms further, towards 0.001 eV/Å, and then its cell if they moved, and any fall of over 0.5 meV per formula unit was kept. The reversed states and any minimum on a route weren't tested so. The cations are in one fixed quasi-random arrangement. Coordinations are Hoppe's effective ones, with their weighted bond lengths. The dopants' and vacancies' sites aren't searched again in the reversed state, so it can differ in energy. Uniform reversal is a climbing elastic band on which the rows of anions along c are held in step, as is the ions' net shift along a and b. The atoms are otherwise free. A barrier is its top over the starting state. That top wasn't tested for a second unstable direction, so a lower way may lie beside it. The polarisation is half the charge that a reversal moves along c, by Berry phases. Those phases, and the images' and the reversed state's energies, are at (¼, ¼, ¼). The steepest slope is the field along c at which the band's own path would run downhill throughout. Nothing is relaxed in a field, so it only estimates the intrinsic coercive field. Real films switch by nuclei and moving walls, at lower fields. The free path holds no atoms, and its barrier depends on the cell's size. It was searched with PET-MAD, on which its way between the saddles rests. The other methods have only the saddle that is highest in the main one.", "known_errors": ["The checks against measurements give mean differences, for r²SCAN+rVV10 unless another method is named. Our marks were set beforehand. A value's is in brackets, and changes between compositions or stresses have to be within 50% of their size, with 80% going the right way.", "The polarisation by the tetragonal route, against spontaneous ones inferred from Y-doped HfO2 films: 12% off on 3 values (mark 20%). This met our marks.", "That polarisation, against √3 times the remanent one of (111) HfO2 films with Ce, Y or Zr: 2.1 times as large on 5 values (mark 20%); the changes are 46% off; 2 of 2 go the right way. This missed our marks. A remanent value counts only the part of a film that is polar and switches.", "The steepest slope of a uniform reversal's energy against its polarisation, on the route where it's least, against the coercive fields along c of (111) HfO2 films with Ce, Y or Zr: 7.7 times as large on 5 values (mark 50%). This missed our marks. Films switch by nuclei and moving walls.", "Barriers have no measured values. Other dopants weren't checked, nor the effects of vacancies or strain.", "VASP's r²SCAN+rVV10 differs by 4% on 22 barriers (of 74 meV per formula unit on average).", "In undoped crystals, on 24 barriers (of 106 meV per formula unit on average), the differences from the RPA are 5% for r²SCAN+rVV10, 7% for r²SCAN, 5% for PBEsol, 9% for LDA and 12% for HSE06.", "The free path is searched twice, the second time harder, and the lower sound one is kept. ", "Our DFT code warns that the Berry phases' mesh is coarse, but 2×2×4 k-points changed 15 polarisations by 0.3% at most.", "Another quasi-random arrangement of the dopants changed 48 uniform barriers by 11% on average, and 37 meV per formula unit at most."], "doubts": ["Some of these results are doubtful; see the notes after them."], "starting_state": {"r²SCAN+rVV10": {"a_b_c_A": [5.213, 5.075, 4.991], "volume_per_cation_site_A3": 33.01, "by_element": {"B": {"coordination": 3.0, "bond_A": 1.385, "bader_charge_e": 2.42}, "Hf": {"coordination": 6.5, "bond_A": 2.122, "bader_charge_e": 2.73}, "O": {"coordination": 2.8, "bond_A": 1.973, "bader_charge_e": -1.39}}, "mean_anion_shifts_from_fluorite_A": {"tetragonal_along_a": 0.329, "polar_along_c": 0.212, "antipolar_along_c": 0.232}}, "gap_eV": {"r²SCAN+rVV10": 4.32, "HSE06": 5.48}}, "uniform_reversal": {"by the tetragonal structure": {"motion": "The threefold oxygens go back through their fluorite sites, and the same layers end polar.", "barrier_meV_per_formula_unit": {"r²SCAN+rVV10": 110.7, "r²SCAN": 110.7, "PBEsol": 107.9, "LDA": 107.8, "HSE06": 110.8}, "polarisation_uC_per_cm2": {"r²SCAN+rVV10": 42.7, "r²SCAN": 40.7, "PBEsol": 42.4, "LDA": 44.6}, "reversed_state's_energy_meV_per_formula_unit": {"r²SCAN+rVV10": 15.7, "r²SCAN": 16.1, "PBEsol": 16.1, "LDA": 17.6}, "no_field": "In r²SCAN+rVV10, r²SCAN, PBEsol and LDA the band takes another way, or is too irregular for one.", "r²SCAN+rVV10": {"tetragonal_minimum": "none, so the band may pass by other structures", "anions'_mean_travel_against_the_cations_A": 0.465, "effective_charge_of_an_anion_over_that_travel_e": -1.95, "images": {"charge_switched_uC_per_cm2": [0.0, 3.8, 7.1, 9.7, 14.0, 18.6, 23.4, 30.3, 34.8, 38.0, 38.0, 47.8, 52.5, 57.5, 62.2, 64.9, 68.4, 73.5, 77.2, 79.2, 81.5, 85.3], "energy_meV_per_formula_unit": [0.0, 16.9, 63.3, 49.1, 49.9, 56.9, 65.7, 78.7, 110.8, 95.0, 94.8, 88.6, 82.3, 78.1, 98.0, 69.4, 30.6, 27.8, 45.5, 45.8, 15.7], "largest_force_left_eV_per_A": 0.07}}, "top": {"r²SCAN+rVV10": {"a_b_c_A": [5.194, 5.101, 4.989], "volume_per_cation_site_A3": 33.05, "by_element": {"B": {"coordination": 2.7, "bond_A": 1.356, "bader_charge_e": 2.41}, "Hf": {"coordination": 6.4, "bond_A": 2.121, "bader_charge_e": 2.73}, "O": {"coordination": 2.8, "bond_A": 1.985, "bader_charge_e": -1.39}}, "mean_anion_shifts_from_fluorite_A": {"tetragonal_along_a": 0.29, "polar_along_c": 0.021, "antipolar_along_c": 0.028}}, "gap_eV": {"r²SCAN+rVV10": 4.64, "HSE06": 5.8}}}, "with the layers changing roles": {"motion": "The spacer layers turn polar as the polar ones turn into spacers. Halfway is the Pbcn structure, or the tetragonal one where the antipolar shift vanishes.", "no_band_to_a_reversed_state": "In r²SCAN+rVV10 the reversed state relaxed to a structure nearer to the tetragonal phase. It ended 0.49 Å rms from the pure tetragonal phase, with 11 atoms over 0.7 Å from its sites, and 18% of the way to the monoclinic phase."}, "across the cation planes": {"motion": "The threefold oxygens go on through a plane of cations, by the Pbcm structure. That moves charge the opposite way to the other two routes.", "barrier_meV_per_formula_unit": {"r²SCAN+rVV10": 232.7, "r²SCAN": 240.2, "LDA": 238.4, "HSE06": 257.0}, "polarisation_uC_per_cm2": {"r²SCAN+rVV10": 79.5, "r²SCAN": 80.2, "PBEsol": 79.4, "LDA": 79.7}, "steepest_slope_as_a_field_there_and_back_MV_per_cm": {"r²SCAN+rVV10": [38.9, 44.9], "r²SCAN": [39.3, 46.8], "LDA": [40.4, 47.5]}, "reversed_state's_energy_meV_per_formula_unit": {"r²SCAN+rVV10": -10.1, "r²SCAN": -9.7, "PBEsol": -8.5, "LDA": -7.8}, "no_field": "In PBEsol the band takes another way, or is too irregular for one.", "r²SCAN+rVV10": {"anions'_mean_travel_against_the_cations_A": 0.839, "effective_charge_of_an_anion_over_that_travel_e": -2.02, "images": {"charge_switched_uC_per_cm2": [0.0, 8.2, 20.4, 34.5, 51.6, 76.3, 78.7, 87.5, 88.0, 109.5, 128.4, 140.9, 151.2, 159.0], "energy_meV_per_formula_unit": [0.0, 12.1, 99.8, 120.5, 188.5, 232.5, 232.7, 231.9, 231.8, 167.7, 109.5, 94.4, 6.6, -10.1], "largest_force_left_eV_per_A": 0.07}}, "top": {"r²SCAN+rVV10": {"a_b_c_A": [5.271, 4.966, 4.989], "volume_per_cation_site_A3": 32.65, "by_element": {"B": {"coordination": 2.5, "bond_A": 1.324, "bader_charge_e": 2.39}, "Hf": {"coordination": 6.1, "bond_A": 2.11, "bader_charge_e": 2.71}, "O": {"coordination": 2.8, "bond_A": 1.979, "bader_charge_e": -1.38}}, "mean_anion_shifts_from_fluorite_A": {"tetragonal_along_a": 0.365, "polar_along_c": 0.63, "antipolar_along_c": 0.611}}, "gap_eV": {"r²SCAN+rVV10": 4.07, "HSE06": 5.23}}}}, "easiest_uniform_route": {"r²SCAN+rVV10": "by the tetragonal structure", "r²SCAN": "by the tetragonal structure", "LDA": "by the tetragonal structure", "HSE06": "by the tetragonal structure"}, "lowest_free_path_found": {"search": "PET-MAD relaxed 8 paths, towards 2 reversed states. The one that was kept, by its r²SCAN+rVV10 top, began as the route by the tetragonal structure, taken as a moving front. It has 6 high summits in PET-MAD, of which r²SCAN+rVV10 refined 1.", "barrier_meV_per_formula_unit": {"r²SCAN+rVV10": 49.2, "r²SCAN": 43.8, "PBEsol": 48.4, "LDA": 49.1, "HSE06": 49.6}, "r²SCAN+rVV10": {"barrier_eV_per_cell": 1.57, "barrier_over_the_lowest_uniform_one": 0.44, "rows_of_oxygen_at_the_top": {"under a fifth of the way": 0, "on their way": 7, "over four fifths of the way": 1}}, "top": {"r²SCAN+rVV10": {"a_b_c_A": [5.181, 5.083, 5.017], "volume_per_cation_site_A3": 33.03, "by_element": {"B": {"coordination": 2.7, "bond_A": 1.354, "bader_charge_e": 2.41}, "Hf": {"coordination": 6.4, "bond_A": 2.12, "bader_charge_e": 2.73}, "O": {"coordination": 2.9, "bond_A": 1.984, "bader_charge_e": -1.39}}, "mean_anion_shifts_from_fluorite_A": {"tetragonal_along_a": 0.287, "polar_along_c": -0.022, "antipolar_along_c": -0.095}}, "gap_eV": {"r²SCAN+rVV10": 4.45, "HSE06": 5.59}}}, "changes": {"from": "HfO2, stress-free", "the barrier to uniform reversal by the tetragonal structure, in meV per formula unit": {"r²SCAN+rVV10": 25.1, "r²SCAN": 26.1, "PBEsol": 28.1, "LDA": 28.9, "HSE06": 30.6, "methods_agree_on_the_sign": "yes"}, "the barrier to uniform reversal across the cation planes, in meV per formula unit": {"r²SCAN+rVV10": 65.0, "r²SCAN": 58.2, "LDA": 72.2, "HSE06": 56.9, "methods_agree_on_the_sign": "yes among these, but there is no value in PBEsol"}, "the barrier on the lowest free path found, in meV per formula unit": {"methods_agree_on_the_sign": "yes", "note": "The two paths lead to different reversed states, by different routes, which the methods can rank differently."}, "the polarisation that reverses by the tetragonal structure, in μC/cm²": {"r²SCAN+rVV10": -11.2, "r²SCAN": -11.5, "PBEsol": -12.0, "LDA": -12.3, "methods_agree_on_the_sign": "yes"}, "the polarisation that reverses across the cation planes, in μC/cm²": {"r²SCAN+rVV10": 11.3, "r²SCAN": 10.9, "LDA": 12.3, "methods_agree_on_the_sign": "yes"}}, "r²SCAN+rVV10_structure_at_the_top_by_the_tetragonal_structure": {"cell_A": [[10.389, 0.0, 0.0], [0.0, 10.203, 0.0], [0.0, 0.0, 9.978]], "fractional_positions": {"B": "0.9840 0.9371 0.0254; 0.2083 0.4055 0.2456; 0.4614 0.3973 0.5601; 0.4565 0.8593 0.7342", "Hf": "0.0096 0.0243 0.5013; 0.9809 0.2460 0.2432; 0.9991 0.2543 0.7697; 0.0094 0.5239 0.0229; 0.0220 0.5195 0.4995; 0.0023 0.7604 0.2533; 0.0151 0.7613 0.7661; 0.2497 0.0207 0.2438; 0.2313 0.0114 0.7647; 0.2602 0.2374 0.0027; 0.2494 0.2583 0.5076; 0.2347 0.4993 0.7729; 0.2757 0.7380 0.0002; 0.2525 0.7647 0.4881; 0.5059 0.9905 0.0172; 0.4978 0.0099 0.5031; 0.5006 0.2580 0.2683; 0.5072 0.2449 0.7756; 0.5144 0.5143 0.9956; 0.5096 0.7238 0.2902; 0.7468 0.0021 0.2603; 0.7584 0.0179 0.7736; 0.7373 0.2459 0.0251; 0.7538 0.2509 0.5133; 0.7645 0.5052 0.2795; 0.7771 0.5103 0.7818; 0.7362 0.7447 0.0192; 0.7758 0.7613 0.5001", "O": "0.1417 0.1641 0.1458; 0.0961 0.1656 0.3903; 0.1440 0.1342 0.6279; 0.1158 0.1343 0.8776; 0.0943 0.4128 0.1670; 0.1826 0.4112 0.3807; 0.0946 0.3825 0.6313; 0.1447 0.3754 0.8995; 0.1285 0.6777 0.1216; 0.1073 0.6632 0.3942; 0.1587 0.6406 0.6398; 0.1100 0.6208 0.8813; 0.0599 0.9289 0.1281; 0.1431 0.9061 0.3759; 0.0869 0.8956 0.6368; 0.1669 0.8579 0.8742; 0.3942 0.1344 0.1362; 0.3442 0.1313 0.3865; 0.3912 0.1405 0.6374; 0.3593 0.1063 0.8889; 0.3168 0.3671 0.1834; 0.4310 0.3553 0.4359; 0.3456 0.4069 0.6342; 0.3974 0.3596 0.9037; 0.4082 0.6440 0.1232; 0.3755 0.6454 0.4151; 0.3616 0.6043 0.8739; 0.3256 0.9014 0.1058; 0.3923 0.8888 0.3793; 0.3430 0.8654 0.6532; 0.4311 0.8590 0.8687; 0.6312 0.1162 0.1373; 0.5992 0.1230 0.3824; 0.6451 0.1311 0.6371; 0.6027 0.1258 0.8906; 0.5764 0.3687 0.1281; 0.6670 0.3590 0.3720; 0.5699 0.3887 0.6344; 0.6514 0.3775 0.8863; 0.6434 0.6106 0.1427; 0.6429 0.6306 0.4045; 0.6292 0.6241 0.8761; 0.5822 0.8615 0.1466; 0.6435 0.8817 0.4025; 0.5640 0.8874 0.6622; 0.6762 0.9013 0.9132; 0.8698 0.1249 0.1375; 0.8532 0.1296 0.3861; 0.8988 0.1236 0.6395; 0.8428 0.1720 0.8740; 0.8457 0.3770 0.1316; 0.9144 0.3882 0.3864; 0.8284 0.3724 0.6451; 0.9126 0.4156 0.8791; 0.8891 0.6245 0.1447; 0.8788 0.6355 0.3860; 0.8930 0.6229 0.6374; 0.8714 0.6653 0.8924; 0.8349 0.8636 0.1467; 0.8939 0.8852 0.3944; 0.8306 0.8653 0.6638; 0.9337 0.9237 0.9069"}}, "notes_on_the_results": {"doubts": ["In PBEsol the band across the cation planes settled on another way than in r²SCAN+rVV10, so its top (212.6 meV per formula unit) isn't counted as this route's barrier.", "The free path's top lies at 2.26 eV a cell in PET-MAD and 1.58 in r²SCAN+rVV10, where an atom has moved 0.70 Å from the path. So the search is a poor guide here, and it wasn't tested that this saddle still joins the two states."]}, "run_times": ["tighter r²SCAN+rVV10 relaxations of the phases in our DFT code, 12 runs (94 atoms): 52 to 728 s each on 8 vCPUs (AMD EPYC, Intel Xeon).", "one route's r²SCAN+rVV10 relaxations and elastic bands in our DFT code, with starts and steps from PET-MAD, 3 runs (94 atoms): 423 to 5,684 s each on 8 vCPUs (AMD EPYC).", "a search for paths with PET-MAD, and its r²SCAN+rVV10 saddles in our DFT code, 2 runs (94 atoms): 2,135 to 2,204 s each on 16 vCPUs (Intel Xeon).", "r²SCAN+rVV10 single points in our DFT code, with a search for lower electronic states and Bader charges (94 atoms): 895 s on 16 vCPUs (AMD EPYC).", "the phases, bands and saddle relaxed again in r²SCAN, in our DFT code, with steps from PET-MAD (94 atoms): 2,601 s on 8 vCPUs (AMD EPYC).", "tighter r²SCAN relaxations of the phases in our DFT code (94 atoms): 320 s on 8 vCPUs (AMD EPYC).", "r²SCAN single points in our DFT code, with a search for lower electronic states (94 atoms): 357 s on 16 vCPUs (AMD EPYC).", "the phases, bands and saddle relaxed again in PBEsol, in our DFT code, with steps from PET-MAD (94 atoms): 6,304 s on 8 vCPUs (AMD EPYC).", "tighter PBEsol relaxations of the phases in our DFT code (94 atoms): 300 s on 8 vCPUs (Intel Xeon).", "PBEsol single points in our DFT code, with a search for lower electronic states (94 atoms): 267 s on 16 vCPUs (Intel Xeon).", "the phases, bands and saddle relaxed again in LDA, in our DFT code, with steps from PET-MAD (94 atoms): 2,460 s on 8 vCPUs (AMD EPYC).", "tighter LDA relaxations of the phases in our DFT code (94 atoms): 361 s on 8 vCPUs (Intel Xeon).", "LDA single points in our DFT code, with a search for lower electronic states (94 atoms): 75 s on 16 vCPUs (AMD EPYC).", "HSE06 single points in our DFT code, with a search for lower electronic states (94 atoms): 62 s on one H200.", "r²SCAN+rVV10 single points in our DFT code, with a search for lower electronic states and Berry phases (94 atoms): 1,724 s on 16 vCPUs (AMD EPYC).", "r²SCAN single points in our DFT code, with a search for lower electronic states and Berry phases (94 atoms): 825 s on 16 vCPUs (AMD EPYC).", "PBEsol single points in our DFT code, with a search for lower electronic states and Berry phases (94 atoms): 484 s on 16 vCPUs (Intel Xeon).", "LDA single points in our DFT code, with a search for lower electronic states and Berry phases (94 atoms): 232 s on 16 vCPUs (AMD EPYC).", "r²SCAN+rVV10 single points in our DFT code, with a search for lower electronic states, 2 runs (94 atoms): 131 to 173 s each on 16 vCPUs (AMD EPYC)."]}